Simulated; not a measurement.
{"step": "Ru(CH3)Cp(CO)2* → Ru(CH3)Cp(CO)* + CO*", "covered_by": "O*, 16 in the cell, or 10.1 a nm²", "abbreviations": {"Cp": "cyclopentadienyl, C5H5"}, "face": "Ru(0001)", "about": "Part of a network of reactions for the thermal atomic layer deposition of Ru on itself. The slab was cut from the crystal at rev-vdW-DF2's lattice (a = 2.711, c = 4.276 Å), and is 6.4 Å thick, with its lowest 50% of atoms held. In rev-vdW-DF2's tests of this slab with Cl, CO and an adatom, a finer k-mesh than the energies' moved an energy of adsorption by up to 0.01 eV (0.5%), a wider cell (where the site was the same) by 0.01 eV (0.6%), and more held layers by 0.07 eV (3.3%), where the percentages are of those energies' mean size.", "method": "Plane-wave PAW DFT in our DFT code. rev-vdW-DF2 made the structures and vibrations, from starts that learned potentials proposed, and r²SCAN+rVV10, optB88-vdW and RPBE are single points on those structures. optB88-vdW is close kin to rev-vdW-DF2, so their agreement shows little. RPBE has no dispersion, so it binds large fragments too weakly, to the slab and to each other. A star marks what is adsorbed. Energies are electronic, with no zero-point energy unless they say so. PET-MAD ran with D3 dispersion. The slab is Ru100, with its lowest 50 atoms held, in a cell of 1.59 nm² by 25 Å, with a dipole correction. Its k-mesh is 2×2 shifted for structures and 3×3 shifted for energies, which are extrapolated from a Gaussian smearing of 0.2 eV. Each energy had a search for lower electronic states. rev-vdW-DF2's also tested for a magnet, and the other methods have spin only where it found one. In a bond or a structure the slab's atoms are marked (s) and the layer's (l), and z is from the slab's highest atom under the layer alone. Atoms count as bonded within 1.22 times the sum of their covalent radii plus 0.1 Å, and hollows of different stacking aren't told apart. Wavenumbers are with the slab held still, so by the reduced mass the stretch of a bond to one of its atoms is too low, by up to about half where that atom is much the lighter. The layer is held still too, so the stretch of a heavy atom's bond to one of its light atoms can be several times too low. The layer's copies are spectators, and whatever the equation names is added to them. Every structure has that same count, which stay whole on the slab but are arranged anew, and its energy is taken against the layer alone, as its own search arranged it, which needn't be the lowest way. What is added can squeeze the spectators into the rest of a small cell, which can cost more than on a wide face at this coverage. Only a metal atom that is added, bare or in a complex, may bond to spectators, and not if one of its ligands is their like. Any other bond to one counts as another species, and so as another step. Whether such a layer would form, or last at a process's temperature, isn't tested here. Each reactant and product is at its lowest found, in a cell of its own with the whole layer. But Ru(CH3)Cp(CO)2* was sought by landing the free molecule, so a lower form may lie behind a barrier. A path may pass through such a form, and the values still count from the given one.", "the_layer_alone_in_rev-vdW-DF2": {"copies_by_their_bonds": {"O to 3 Ru": 16}}, "search": "The learned potential PET-MAD began 18 scans and 40 guesses with the bonds half made, tried tops in 64 further arrangements of the spectators, and refined the lowest. DFT tried 2 of its lowest paths, and a lower one may exist. Moves between sites, of the spectators too, are taken to be faster than the step.", "known_errors": ["Against 15 barriers of small molecules on Ru, Rh, Ir and NiAl, derived from measurements (three are those of functionals that match molecular beams, one of them RPBE), the mean absolute error was 0.41 eV (46% of the mean size) in rev-vdW-DF2, 0.50 (55%) in r²SCAN+rVV10, 0.35 (39%) in optB88-vdW and 0.16 (18%) in RPBE. On average rev-vdW-DF2 put the 7 from the gas 0.56 eV (77%) too low, the 5 splittings on the surface 0.29 eV (31%) too low and the 3 recombinations 0.28 eV (22%) too high. In rev-vdW-DF2, 29 differences between them of over 0.2 eV (0.87 on average) were 58% off, and 86% had the right sign. So rev-vdW-DF2 missed our pass mark (0.2 eV and 25%, with differences under 50% off and 85% right in sign). RPBE met it. Trends between faces are barely tested. No measured case had a halogen, a precursor or a large ligand, or was on Mo or a silicide.", "In all 26 whole reactions that were checked against tabulated enthalpies (of metal halides, carbonyls and RuO₄), all four methods put the way from the gaseous precursor to the film too far uphill, by a mean 1.6 to 1.9 eV a molecule (47% to 57% of the mean size). Their spread doesn't show this error, and how it's shared among the steps is unknown.", "That check is of clean faces. Among spectators only two values were checked, water's binding among O on Ru and CO's barrier to burning among O on Rh (with 0.44 of a layer, against the measured 0.5), and the mean absolute error was 0.18 eV (20% of the mean size) in rev-vdW-DF2, 0.33 (37%) in r²SCAN+rVV10, 0.18 (21%) in optB88-vdW and 0.27 (30%) in RPBE. These are too few for a pass.", "A lower arrangement may exist. A fragment that is no step's reactant has seldom had such a start.", "Of 161 random states and tops on covered faces, a search twice as long from another seed found one lower by over 0.1 eV for 29 (18%), by 1.12 eV at most, and only a higher one for 25. It found one for 1 of the 2 that had none.", "In 14 random cases with no spin in the narrower cells, VASP's r²SCAN+rVV10 gave the saddles' heights over their two ends within 0.008 eV of this program's on average (1.0% of their mean size), and 0.04 eV at worst."], "outcome": "The top is a saddle that was converged on DFT's forces, with a negative curvature along its mode. DFT relaxations from its two sides gave the structures before and after it. Those could stop at 0.05 eV/Å, so either may be a shelf and no true minimum.", "top_above_the_reactants_eV": {"covered": {"rev-vdW-DF2": 0.18, "r²SCAN+rVV10": 0.16, "optB88-vdW": 0.18, "RPBE": 0.2, "range": "0.04 eV, 22% of their mean size (0.02 eV without RPBE)"}, "clean": {"rev-vdW-DF2": 0.19, "r²SCAN+rVV10": 0.21, "optB88-vdW": 0.07, "RPBE": -0.02}}, "top_above_the_free_molecule_eV": {"covered": {"rev-vdW-DF2": -1.06, "r²SCAN+rVV10": -1.67, "optB88-vdW": -1.02, "RPBE": 1.66, "range": "3.33 eV, 246% of their mean size (0.65 eV without RPBE)", "signs": "differ, but only by RPBE's"}, "clean": {"rev-vdW-DF2": -2.64, "r²SCAN+rVV10": -3.13, "optB88-vdW": -2.58, "RPBE": -0.44}}, "rise_of_the_top_from_the_clean_face_eV": {"rev-vdW-DF2": 1.58, "r²SCAN+rVV10": 1.46, "optB88-vdW": 1.55, "RPBE": 2.1, "range": "0.64 eV, 38% of their mean size (0.12 eV without RPBE)", "signs": "agree"}, "entrance": "PET-MAD pressed the molecule through the layer onto the slab and lifted it off in several ways, and DFT relaxed only the highest point of the lowest one or two, with the height of its centre held and springs that keep its bonds from stretching far, which can raise it. A point whose layer then moved by over 0.8 Å is passed over, so the easiest way in may be lower. It lay 3.8 Å from the slab, and at 0.34 eV against the free molecule in rev-vdW-DF2. It was still 2.4 Å above the layer there, so that energy probably comes from bending the molecule or rearranging the layer, which weren't told apart. It may be a real cost of getting ready to bind, or may be the search's.", "rates": {"about": "By transition-state theory, at kT/h over the highest in free energy of the top and the two sides, with no tunnelling, diffusion or count of equivalent paths. Where two fragments meet, a constant is per site, and is to be multiplied by both coverages. The adsorbate's atoms vibrate harmonically on a rigid slab, with imaginary modes and those under 50 cm⁻¹ raised to that, which understates the entropy of what is loosely bound. They leave out the layer's own vibrations and the entropy of its arrangements. The products apart have no energy here, so no rise to them is counted.", "°C": [200, 300, 400], "forward": {"rev-vdW-DF2_zero_point_change_to_the_top_eV": -0.03, "rev-vdW-DF2_prefactor_over_the_top_at_300_°C_per_s": "1.3e+13", "log10_rate_constant_per_s": {"rev-vdW-DF2": [11.5, 11.8, 12.0], "r²SCAN+rVV10": [11.6, 11.9, 12.2], "optB88-vdW": [11.4, 11.8, 12.0], "RPBE": [11.2, 11.6, 11.9], "range": [0.4, 0.3, 0.3], "range_without_RPBE": [0.2, 0.1, 0.2]}}, "from_the_gas": {"about": "Of an ideal gas that is trapped at every collision, and then either leaves or takes this step, on 15 sites a nm². It assumes a free way to where the path begins, which may be a ready hole in the layer, so the real chance may be orders of magnitude lower.", "collisions_per_site_and_s_at_10_Pa": [5200.0, 4800.0, 4400.0], "log10_chance_per_collision_if_the_way_in_is_free": {"rev-vdW-DF2": [0.0, 0.0, -0.1], "r²SCAN+rVV10": [0.0, 0.0, 0.0], "optB88-vdW": [0.0, 0.0, -0.1], "RPBE": [-25.1, -21.9, -19.5], "range": [25.1, 21.9, 19.5], "range_without_RPBE": [0.0, 0.0, 0.1]}}}, "in_rev-vdW-DF2": {"apart": {"Ru(CH3)Cp(CO)2*": "Ru to 3 Ru; C to 1 Ru; C to 3 Ru; O to 1 Ru"}, "along_the_path": {"before": {"eV_against_the_top_on_the_structures_mesh": -0.18, "parting_Ru1–C16_Å": 2.05, "bonded": "Ru to 3 Ru; C to 1 Ru; C to 3 Ru; O to 1 Ru"}, "top": {"eV_against_the_top_on_the_structures_mesh": 0.0, "parting_Ru1–C16_Å": 2.64, "bonded": "Ru to 3 Ru; C to 2 Ru; C to 3 Ru; O to 1 Ru"}, "after": {"eV_against_the_top_on_the_structures_mesh": -0.09, "parting_Ru1–C16_Å": 3.01, "bonded": "Ru to 3 Ru; C to 3 Ru (×2); O to 1 Ru"}}, "at_the_top": {"bonds_to_the_slab_Å": {"Ru1–Ru(s)": [2.75, 2.77, 2.93], "C16–Ru(s)": [1.94, 2.4], "C18–Ru(s)": [2.17, 2.31, 2.35], "O19–Ru(s)": [2.16]}, "own_bonds_Å": {"Ru1–C2": 2.18, "Ru1–C6": 2.36, "Ru1–C8": 2.33, "C6–C8": 1.42, "Ru1–C10": 2.23, "C8–C10": 1.44, "Ru1–C12": 2.21, "C10–C12": 1.43, "Ru1–C14": 2.26, "C6–C14": 1.42, "C12–C14": 1.44, "C16–O17": 1.17, "Ru1–C18": 1.93, "C18–O19": 1.24}, "bader_charge_e": -0.17, "bader_charges_e": {"Ru1": 0.67, "C2": -0.17, "C6": -0.07, "C8": -0.07, "C10": -0.06, "C12": -0.08, "C14": -0.08, "C16": 0.73, "O17": -1.08, "C18": 0.5, "O19": -1.06}, "work_function_eV": {"the_layer_alone": 6.42, "with_it": 5.24}, "wavenumbers_cm-1": "164i 32 73 83 106 129 134 136 154 170 196 248 289 296 302 318 345 374 387 442 448 460 524 560 571 751 810 810 820 832 847 868 925 935 991 1013 1050 1057 1115 1195 1246 1344 1349 1405 1407 1412 1419 1479 1838 2995 3088 3105 3136 3152 3156 3163 3172", "to_the_nearest_spectators_Å": ["H4–O(l) 2.14", "H7–O(l) 2.39", "C18–O(l) 2.70"], "structure_Å": "Ru1 0.00 0.00 2.39; C2 -1.04 -1.74 3.21; H3 -1.34 -1.54 4.24; H4 -1.93 -1.94 2.61; H5 -0.35 -2.59 3.17; C6 -0.43 1.95 3.65; H7 -1.22 2.65 3.40; C8 0.90 2.00 3.18; H9 1.32 2.78 2.55; C10 1.60 0.86 3.68; H11 2.64 0.62 3.49; C12 0.70 0.10 4.48; H13 0.93 -0.82 5.02; C14 -0.57 0.77 4.44; H15 -1.49 0.45 4.92; C16 -2.48 0.55 1.67; O17 -3.03 0.68 2.70; C18 1.36 -1.14 1.63; O19 2.39 -1.73 1.97; Ru(s) -0.01 -1.80 0.07; Ru(s) -1.42 0.43 0.05; Ru(s) 1.26 0.47 -0.02; Ru(s) -4.08 0.42 -0.12; Ru(s) 2.71 -1.86 -0.16; O(l) -2.73 -3.30 1.17; O(l) -1.33 3.55 1.18; O(l) 0.09 -3.47 1.13"}}, "notes": ["In RPBE the reactant lies above the free molecule at this structure, so barriers and rates from that state mean little there."], "doubts": ["Some of these results are doubtful; see the notes after them."], "notes_on_the_results": {"doubts": ["On PET-MAD 16 of 112 starts of Ru(CH3)Cp(CO)2* on the clean face broke up, so it may split as it lands. Its state is only the lowest that stayed whole."]}, "run_times": ["a search for a fragment's layers with the learned potential PET-MAD (137 atoms): 3,325 s on 16 vCPUs (AMD EPYC).", "anneals by molecular dynamics, and relaxations with a learned potential, and not DFT (116 atoms): 103 s on one shared H100.", "relaxations with a learned potential, and not DFT (116 atoms): 1 s on one shared H100.", "rev-vdW-DF2 relaxation of a slab in our DFT code, 4 runs (116 atoms): 72 to 121 s each on 16 vCPUs (AMD EPYC).", "rev-vdW-DF2 single point on a slab in our DFT code, with a search for lower electronic states, 4 runs (116 to 135 atoms): 48 to 2,973 s each on 16 vCPUs (AMD EPYC, Intel Xeon).", "a search for a fragment's poses with the learned potential PET-MAD (119 atoms): 1,992 s on 16 vCPUs (Intel Xeon).", "a search for a step's saddles with the learned potential PET-MAD, 2 runs (119 to 135 atoms): 1,547 to 2,521 s each on 16 vCPUs (AMD EPYC, Intel Xeon).", "a search for a fragment's poses among spectators with the learned potential PET-MAD (135 atoms): 1,080 s on 16 vCPUs (AMD EPYC).", "rev-vdW-DF2 search for a saddle and its ends in our DFT code, with the learned potential PET-MAD choosing the steps (135 atoms): 1,493 s on 16 vCPUs (AMD EPYC).", "r²SCAN+rVV10 single point on a slab in our DFT code, with a search for lower electronic states, 2 runs (116 to 135 atoms): 282 to 372 s each on 16 vCPUs (AMD EPYC).", "optB88-vdW single point on a slab in our DFT code, with a search for lower electronic states, 2 runs (116 to 135 atoms): 92 to 118 s each on 16 vCPUs (AMD EPYC).", "RPBE single point on a slab in our DFT code, with a search for lower electronic states, 2 runs (116 to 135 atoms): 85 to 166 s each on 16 vCPUs (AMD EPYC, Intel Xeon).", "rev-vdW-DF2 force constants of an adsorbate by finite differences in our DFT code, 4 runs (135 atoms): 1,066 to 1,473 s each on 16 vCPUs (AMD EPYC, Intel Xeon)."]}